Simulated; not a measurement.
{"formula": "Pd2PtAl3", "space_group": "P4/mmm", "property": "relaxed structure and formation energy", "method": {"name": "r²SCAN", "program": "our DFT code", "known_error": "On alloys and other crystals with few anions or none in our tests, it missed measured formation enthalpies by 0.05 eV per atom and volumes by 1.5% on average. Its competing phases and elements may have used any of our builds. Put on one zero, their energies agreed within 0.13 meV per atom in nine of ten, but about one magnetic run in fifty ended in another state."}, "notes": ["A learned potential took the relaxation's first steps, and DFT finished it. No distortion of lower symmetry was looked for, except any that an order of spins or orbitals brings, so the crystal may be unstable against one.", "The values with spin–orbit coupling rest on a further run, with no atom moved. All the others leave it out. In our tests on six compounds, our DFT code and VASP differed by 0.01 eV per atom on average in the coupling's effect on the formation energy.", "The hull is built from a list of measured and predicted phases of these elements, in the same method. Most of those were relaxed by a learned potential and then loosely by DFT, which in a few left the potential's cell as it was.", "In our tests the cohesive energies of 22 transition metals missed by 0.4 eV per atom on average, and a compound carries its elements' errors in proportion.", "The states at the Fermi level are averaged over about 0.1 eV.", "A label such as Al1 counts that element's sites, in the structure's order.", "The formation energy is relative to fcc Pd (ferromagnetic in r²SCAN, unlike the real metal; the moments lower that metal by about 10 meV per Pd atom), fcc Pt and fcc Al.", "Our list of phases has no other structure of this formula, so none was compared."], "values": {"formation_energy_eV_per_atom": -0.929, "energy_above_hull_meV_per_atom": 71, "cohesive_energy_eV_per_atom": 5.04, "band_gap_eV": 0.0, "states_at_fermi_level_per_eV_per_atom": 0.3, "unenhanced_sommerfeld_coefficient_mJ_per_K2_per_mol_of_atoms": 0.7, "density_g_per_cm3": 9.47, "volume_Å3_per_atom": 14.28, "magnetic_order": "none", "formation_energy_with_spin_orbit_eV_per_atom": -0.914, "band_gap_with_spin_orbit_eV": 0.0, "states_at_fermi_level_with_spin_orbit_per_eV_per_atom": 0.3, "dimensions_of_bonding": 3, "is_polar": false, "nearest_neighbours_Å": {"Pd–Al": 2.64, "Pt–Al": 2.65}, "neighbours": {"Pd": "8 Al (4 at 2.64 and 4 at 2.65 Å), 1 Pt at 3.05 Å and 5 Pd (1 at 3.05 and 4 at 3.06 Å)", "Pt": "8 Al at 2.65 Å, 2 Pd at 3.05 Å and 4 Pt at 3.06 Å", "Al1": "8 Pd at 2.65 Å and 6 Al (2 at 3.04 and 4 at 3.06 Å)", "Al2": "4 Pd at 2.64 Å, 4 Pt at 2.65 Å and 6 Al (1 at 3.04 and 5 at 3.06 Å)"}, "lowest_mixture_of_other_formulas": [{"formula": "Pd3PtAl4", "space_group": "R3", "share_of_atoms": 0.667, "formation_energy_eV_per_atom": -0.984, "structure_is_from": "OQMD"}, {"formula": "PdPtAl2", "space_group": "P2_1", "share_of_atoms": 0.333, "formation_energy_eV_per_atom": -1.034, "structure_is_from": "OQMD"}], "energy_above_that_mixture_meV_per_atom": 71}, "structure": {"cell": {"a": 3.061, "c": 9.145}, "sites": [["Pd", "2g", 0, 0, 0.333], ["Pt", "1a", 0, 0, 0], ["Al", "1d", 0.5, 0.5, 0.5], ["Al", "2h", 0.5, 0.5, 0.1671]], "relaxed_in": "r²SCAN", "before_relaxation": {"source": "a calculated one from the Alexandria database", "space_group": "P4/mmm", "cell": {"a": 3.124, "c": 8.979}, "sites": [["Pd", "2g", 0, 0, 0.3333], ["Pt", "1a", 0, 0, 0], ["Al", "1d", 0.5, 0.5, 0.5], ["Al", "2h", 0.5, 0.5, 0.1665]]}}, "notes_on_the_results": {"notes": ["No lower state came from starting with parallel or opposed spins."]}, "run_times": {"relaxation_and_ground_state": ["The learned potential PET-MAD, first guess at the structure, which DFT may not use (6 atoms): 14 s on 4 vCPUs (AMD EPYC).", "Our DFT code, r²SCAN single point, 12 runs: from 3 s (6 atoms, 384 k-points, light settings) to 16 s (12 atoms, 192 k-points, spin-polarised, light settings) on 4 vCPUs, summing to 77 s.", "Our DFT code, r²SCAN relaxation (6 atoms, 432 k-points, 6 steps): 8 s on 4 vCPUs (AMD EPYC).", "Our DFT code, r²SCAN single point with band energies (6 atoms, 486 k-points, bands at 234 k-points): 21 s on 4 vCPUs (Intel Xeon).", "Our DFT code, r²SCAN single point with density of states (6 atoms, 200 k-points, 1,600-point k-mesh for the density of states): 6 s on 4 vCPUs (AMD EPYC).", "Our DFT code, r²SCAN+SOC single point with density of states (6 atoms, 200 k-points, 1,600-point k-mesh for the density of states): 7 s on 16 vCPUs (Intel Xeon).", "Together these used 10 vCPU-minutes."]}}